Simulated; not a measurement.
{"formula": "Sr3MoN4", "space_group": "C2/c", "property": "vacancy", "of": {"defect": "N vacancy", "site": ["N", "8f", 0.0505, 0.2224, 0.3776], "charge": 0}, "method": {"name": "r²SCAN supercell, relaxed in a fixed cell", "program": "dft", "known_error": "In 25 pure metals the vacancy's energy was 0.3 eV from the measured one on average and up to 1.1 eV off, and five vacancies other than O's in compounds with a gap were 0.2 to 1.1 eV too low; no alloy or metallic compound was checked, and of magnetic compounds only two oxides, whose O vacancies were 0.3 and 0.9 eV too high."}, "notes": ["It is in a supercell of 96 atoms that repeats every 10.3 Å.", "In the compound the chemical potential of N is at most its element's, and wherever it is lower, the vacancy costs less by as much.", "Only the neutral defect was calculated, though in a crystal with a gap a charged one may cost less.", "An element's sites are numbered in the order in which the structure lists them.", "The remaining notes are on the crystal's structure and ground state.", "The gap in r²SCAN is typically 20 to 30% too narrow, by our tests."], "structure": {"cell": {"a": 17.855, "b": 10.307, "c": 9.899, "beta": 98}, "sites": [["Sr", "4e", 0, 0.0136, 0.25], ["Sr", "8f", 0.0219, 0.3392, 0.588], ["Sr", "8f", 0.1537, 0.2344, 0.0998], ["Sr", "8f", 0.1773, 0.1279, 0.4542], ["Sr", "8f", 0.1859, 0.4651, 0.7983], ["Mo", "4e", 0, 0.3346, 0.25], ["Mo", "8f", 0.1758, 0.1479, 0.7882], ["N", "8f", 0.0505, 0.2224, 0.3776], ["N", "8f", 0.065, 0.4335, 0.1568], ["N", "8f", 0.0978, 0.2536, 0.8359], ["N", "8f", 0.1396, 0.0023, 0.6921], ["N", "8f", 0.2348, 0.2468, 0.684], ["N", "8f", 0.2396, 0.0947, 0.9432]], "relaxed_in": "r²SCAN", "starting_structure": "a measured one from the Crystallography Open Database"}, "values": {"formation_energy_with_its_atom_put_in_its_element_eV": 2.64, "the_same_with_no_atom_moved_eV": 3.26, "element_as": "N₂ molecules", "change_of_net_moment_muB": 1.0}, "ground_state": {"method": "r²SCAN", "program": "dft", "energy_above_hull_meV_per_atom": 0, "magnetic_order": "none"}, "notes_on_the_results": {"notes": ["Of the sites that DFT relaxed, the cheapest is N1.", "Relaxing moves the nearest atom, Mo, by 0.17 Å outwards.", "The crystal's gap in r²SCAN is 2.35 eV, and the vacancy leaves 1.0 electrons in it, about 0.3 eV above the valence band, and 1.0 electrons in it, about 1.8 eV above the valence band. Further filled levels lie up to about 0.2 eV above the valence band.", "A learned potential (PET-OMat) gave DFT its first guesses, and found no other low minimum by pushing the atoms around this vacancy. From the undistorted crystal, DFT reached the same energy. Also relaxed: N6, 0.44 eV higher (its largest move is Sr's 0.36 Å and its highest filled level lies about 2.0 eV above the valence band); N4, 0.45 eV higher (its largest move is N's 0.27 Å and its highest filled level lies about 2.0 eV above the valence band); N2, 0.57 eV higher (its largest move is Sr's 0.22 Å and its highest filled level lies about 2.4 eV above the valence band); N5, 0.69 eV higher; N3, 0.73 eV higher."]}, "run_times": {"this_property": ["The learned potential PET-OMat, relaxations of a supercell with a vacancy (95 atoms, 6 defect positions): 1.8 min on 16 vCPUs (AMD EPYC).", "r²SCAN relaxation in a fixed cell, 18 runs (4 k-points): from 38 s (96 atoms, 5 steps) to 1.8 min (95 atoms, spin-polarised, 8 steps) on 16 vCPUs (AMD EPYC), summing to 20 min.", "r²SCAN single point, 26 runs: from 16 s (48 atoms, 30 k-points) to 2.5 min (95 atoms, 15 k-points, spin-polarised) on 16 vCPUs (AMD EPYC), summing to 24 min.", "r²SCAN single point (48 atoms, 2×2×2 k-mesh): 28 s on 4 vCPUs (AMD EPYC).", "Together these used 12 vCPU-hours.", "Its runs, timed or not, include those on the perfect crystal, but not any shared ones behind its element's energy."]}}